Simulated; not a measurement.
{"formula": "C20H20Cu5N6O14", "space_group": "P-1", "property": "band gap", "method": {"name": "HSE06, without phonons or spin–orbit coupling", "program": "dft", "known_error": "In our tests on nine magnetic oxides of copper, HSE06's gap was always wider than the measured one, by 1.4 eV on average."}, "notes": ["The least direct gap is taken within one spin.", "Excitations within a partly filled d shell can absorb light far below this gap.", "Coordinates of k are in the reciprocal axes of the conventional cell.", "The remaining notes are on the crystal's structure and ground state.", "r²SCAN binds monovalent Cu in oxides too weakly against divalent Cu and the metal, by about 0.1 eV for each Cu atom in our test against measurement. So it makes Cu₂O unstable against CuO and Cu, though the real one is stable.", "r²SCAN+rVV10 can choose the wrong magnetic order, or give one to a crystal that really has none."], "caution": "The crystal's structure or ground state is in some doubt; see the notes after the results.", "structure": {"cell": {"a": 8.267, "b": 8.166, "c": 10.127, "alpha": 114.1, "beta": 94.03, "gamma": 94.68}, "sites": [["Cu", "1a", 0, 0, 0], ["Cu", "2i", 0.2121, 0.2581, 0.8753], ["Cu", "2i", 0.3837, 0.6535, 0.0124], ["C", "2i", 0.0093, 0.7132, 0.6637], ["C", "2i", 0.0336, 0.416, 0.284], ["C", "2i", 0.0978, 0.2607, 0.436], ["C", "2i", 0.095, 0.5398, 0.8027], ["C", "2i", 0.1888, 0.5166, 0.3282], ["C", "2i", 0.2481, 0.3664, 0.4854], ["C", "2i", 0.258, 0.6369, 0.2616], ["C", "2i", 0.2932, 0.493, 0.4314], ["C", "2i", 0.3372, 0.07, 0.1735], ["C", "2i", 0.4863, 0.1598, 0.1733], ["O", "2i", 0.0125, 0.1338, 0.8836], ["O", "2i", 0.0923, 0.3749, 0.7768], ["O", "2i", 0.1996, 0.6686, 0.8875], ["O", "2i", 0.2301, 0.5784, 0.1229], ["O", "2i", 0.3319, 0.0115, 0.6307], ["O", "2i", 0.3497, 0.7783, 0.341], ["O", "2i", 0.4268, 0.3656, 0.8708], ["N", "2i", 0.2336, 0.0811, 0.0698], ["N", "2i", 0.3146, 0.1709, 0.0081], ["N", "2i", 0.4671, 0.2207, 0.069], ["H", "2i", 0.0629, 0.1609, 0.477], ["H", "2i", 0.0724, 0.7883, 0.1051], ["H", "2i", 0.1291, 0.791, 0.6984], ["H", "2i", 0.321, 0.9222, 0.5296], ["H", "2i", 0.2992, 0.0037, 0.2409], ["H", "2i", 0.3307, 0.3477, 0.5649], ["H", "2i", 0.4111, 0.5744, 0.4677], ["H", "2i", 0.3987, 0.8202, 0.7622], ["H", "2i", 0.4447, 0.0651, 0.6478], ["H", "2i", 0.4492, 0.3354, 0.7718]], "relaxed_in": "r²SCAN+rVV10", "starting_structure": "a measured one from the Crystallography Open Database"}, "values": {"band_gap_eV": 3.85, "gap_type": "between opposite spins", "valence_top_at": "zone-boundary point k = (0.5, −0.5, 0.5)", "conduction_bottom_at": "zone-boundary point k = (0.5, 0, 0)", "least_direct_gap_eV": 3.87, "least_direct_gap_at": "zone-boundary point k = (0.5, 0, 0)", "sizes_of_the_largest_moments_within_atomic_spheres_μB": {"Cu": 0.75}}, "ground_state": {"method": "r²SCAN+rVV10", "program": "dft", "energy_above_hull_meV_per_atom": 230, "band_gap_eV": 1.43, "magnetic_order": "ferrimagnetic", "kind_of_order_is_decided_in_this_method": false}, "notes_on_the_results": {"notes": ["The valence top is in the majority spin, and the conduction bottom in the other.", "The remaining notes are on the crystal's structure and ground state.", "The magnetic order is undecided, since the lowest states are too close to rank with confidence."]}, "run_times": {"this_property": ["HSE06 single point with band energies (65 atoms, 12 k-points, bands at 7 k-points, spin-polarised): 72 s on 32 vCPUs (AMD EPYC)."]}}